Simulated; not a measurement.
{"formula": "Fe4O(PO4)2", "space_group": "P2_1/c", "property": "band gap", "method": {"name": "HSE06, without phonons or spin–orbit coupling", "program": "dft", "known_error": "In our tests on 44 magnetic insulators of 3d metals, HSE06 missed the measured gap, mostly an edge of absorption, by 0.7 eV on average, and was usually too wide."}, "notes": ["Excitations within a partly filled d shell can absorb light far below this gap.", "The remaining notes are on the crystal's structure and ground state.", "r²SCAN+U can choose the wrong magnetic order, or give one to a crystal that really has none."], "caution": "The crystal's structure or ground state is in some doubt; see the notes after the results.", "structure": {"cell": {"a": 6.608, "b": 11.323, "c": 9.326, "beta": 104.19}, "sites": [["Fe", "4e", 0.0271, 0.1329, 0.3189], ["Fe", "4e", 0.2698, 0.119, 0.7505], ["Fe", "4e", 0.3218, 0.6037, 0.4665], ["Fe", "4e", 0.4511, 0.5935, 0.1195], ["P", "4e", 0.2033, 0.1721, 0.075], ["P", "4e", 0.2601, 0.6285, 0.8149], ["O", "4e", 0.0059, 0.1071, 0.0845], ["O", "4e", 0.0397, 0.6689, 0.742], ["O", "4e", 0.1684, 0.2013, 0.5146], ["O", "4e", 0.2564, 0.5581, 0.2383], ["O", "4e", 0.2702, 0.5064, 0.8959], ["O", "4e", 0.3236, 0.1949, 0.2398], ["O", "4e", 0.3355, 0.0969, 0.9928], ["O", "4e", 0.3655, 0.712, 0.9433], ["O", "4e", 0.3899, 0.6179, 0.6986]], "relaxed_in": "r²SCAN+U (U = 2.5 eV on Fe)", "starting_structure": "a measured one from the Crystallography Open Database"}, "values": {"band_gap_eV": 3.18, "gap_type": "direct", "valence_top_at": "Γ", "conduction_bottom_at": "Γ", "least_direct_gap_eV": 3.18, "sizes_of_the_largest_moments_within_atomic_spheres_μB": {"Fe": 3.5}}, "ground_state": {"method": "r²SCAN+U", "program": "dft", "energy_above_hull_meV_per_atom": 5, "band_gap_eV": 2.54, "magnetic_order": "ferrimagnetic"}, "notes_on_the_results": {"notes": ["Both edges belong to the minority spin.", "The remaining notes are on the crystal's structure and ground state.", "The lowest calculated mixture of competing phases rests on the fitted energy of Fe, with which that metal's compounds are usually off by 0.1 eV for each of its atoms, and seldom by over 0.3. Alloys and other metal-rich compounds of Fe are left out in r²SCAN+U, and one of them might lower the mixture."]}, "run_times": {"this_property": ["HSE06 single point with band energies (60 atoms, 12 k-points, bands at 6 k-points, spin-polarised): 4.2 min on 32 vCPUs (AMD EPYC)."]}}